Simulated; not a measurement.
{"material": "amorphous SiO₂/largely crystalline HfO₂ with an oxide layer of 50% La and 50% Y", "family": "dipole layers between amorphous silica and largely crystalline hafnia", "design": {"dopant": "Y", "codopant": "La", "share": 50}, "added_cations_1e14_per_cm2": {"La": 3.63, "Y": 3.63}, "method": "Learned potentials made this structure. NEP89 quenched the two films, and PET-MAD relaxed them, and then, with every mass set to 25 u, melted the middle of the stack at 5000 K, held it at 3200 K for 4.5 ps, cooled it to 1400 K in 9 ps and then to 100 K, and relaxed it. r²SCAN at 500 eV (PAW, Γ point, dipole correction) then relaxed it for up to 12 steps, towards 0.12 eV/Å. Atoms tagged 0 stayed where the potentials put them, and those tagged 2 moved as one body. The undoped stacks' and crystalline oxides' values were calculated beforehand in the DFT code, with the same PAW files. A threshold shift is the vacuum step of a blank, which is the same stack with a layer of HfO₂, less this stack's.", "check_against_measurements": "This method missed its check: for six elements, differences between mean shifts were 0.32 V off, where 0.25 was allowed and predicting no change gives 0.44. That supports a large change's direction, and not its size. The other quantities are unchecked. Measured with Y alone, in other stacks: −0.14 V for 0.1 nm of its oxide, and −0.22 V for 0.7 nm (Zheng et al., IEEE Transactions on Electron Devices, 2022).", "limits": "There is no silicon channel, gate metal or fixed charge, and the layer was put at the interface by hand. The potentials have no explicit long-range electrostatics. PET-MAD's energies favour large dipoles more than r²SCAN's do, so it probably exaggerates differences between layers. The slab's free faces can set its gap. The melt's height is fixed by an assumed volume for each oxide, which the added thickness mostly repeats.", "note": "This is one small glass. Its step scatters from glass to glass by 0.6 to 1.2 V, depending on the layer, so only the mean of many is a prediction. A state's shares are as the DFT code divides it among the atoms, and another division would give other shares.", "zero_of_the_shifts": "The blank only adds HfO₂ to HfO₂, which should shift nothing, yet its vacuum step lies 0.26 ± 0.05 V from that of the stack with no layer, for an unknown cause. So the zero of these shifts is unsure by about that much, and those from the blank were mostly more negative than the measured ones.", "threshold_shift_of_all_cells_V": {"mean": -0.47, "standard_error": 0.073, "cells": 127, "mean_from_the_stack_with_no_layer": -0.209}, "r2SCAN": {"vacuum_step_hafnia_less_silica_eV": -0.859, "slab_gap_eV": 3.899, "highest_filled_state_shares": {"O": 0.92, "Si": 0.0, "Hf": 0.01, "Y": 0.03, "La": 0.03}, "lowest_empty_state_shares": {"O": 0.4, "Si": 0.0, "Hf": 0.6, "Y": 0.0, "La": 0.0}, "threshold_shift_V": -0.733, "largest_force_left_eV_per_angstrom": 0.24, "dopants": {"La": {"effective_coordination_number": 5.79, "oxygen_bond_angstrom": 2.43, "share_of_its_oxygens_on_Si": 0.33, "share_of_its_oxygens_on_Hf": 0.56}, "Y": {"effective_coordination_number": 5.13, "oxygen_bond_angstrom": 2.221, "share_of_its_oxygens_on_Si": 0.17, "share_of_its_oxygens_on_Hf": 0.72}}, "Si_O_Si_bridges": 44, "oxygens_on_one_Si": 8, "O_O_bonds": 0}, "structure_from_the_learned_potentials": {"cell_angstrom": [10.5, 10.5, 29.0], "elements": "O O O Si O Si O Si O O O Si Si O Si O Si O O Si O O O Si Si O O O Si Si O Si O Si O Si O Si O Si O O Si O Si O O O O Si O O O O O O O O O O Si O Si O Si O O O O O Si O O O O O Hf O Hf Hf Hf Hf O O O O Hf O O Hf O O Hf O O Hf O O Hf O O O Hf O O O O Hf O Hf Hf O O O Hf O Hf O Hf O Hf O O Hf O O O O O O O O O O Hf Hf O Hf O Hf O O Hf O O Y O La Y O O O O O Y La La O La O O O O Y", "tags": "00010110010111000001011011011100011010101001101101001010110000110101000111112111221121212222221222112111212122122211121211122221211211212212211211111111111111111111", "positions_angstrom": [[5.747, 2.725, 7.517], [1.735, 3.892, 5.549], [0.318, 4.396, 7.695], [6.316, 3.016, 8.985], [6.294, 5.914, 7.377], [5.248, 3.832, 11.584], [0.833, 4.803, 15.089], [0.259, 4.372, 6.068], [9.318, 0.576, 5.287], [8.103, 6.287, 12.23], [5.131, 6.697, 5.282], [0.221, 8.21, 12.013], [0.329, 4.838, 9.285], [0.564, 3.393, 10.068], [8.843, 1.992, 5.947], [10.344, 5.91, 5.664], [7.461, 5.685, 8.479], [9.013, 8.357, 5.927], [1.593, 8.544, 7.651], [5.876, 9.515, 11.318], [6.5, 4.325, 5.326], [5.607, 9.12, 9.735], [9.38, 8.857, 12.574], [5.953, 2.95, 5.928], [1.549, 7.855, 9.198], [6.356, 8.062, 11.937], [3.918, 0.04, 8.514], [9.624, 5.31, 10.343], [9.521, 5.576, 11.982], [4.26, 8.959, 8.86], [9.634, 3.344, 5.457], [9.035, 6.769, 6.129], [1.346, 0.962, 8.319], [9.94, 4.044, 14.721], [6.421, 2.763, 12.048], [6.416, 5.857, 5.748], [0.563, 8.473, 10.369], [2.049, 9.017, 6.168], [7.001, 1.741, 9.693], [10.226, 0.905, 8.35], [7.061, 6.524, 9.804], [4.352, 7.884, 7.62], [3.193, 3.701, 6.277], [1.297, 6.218, 9.199], [6.75, 6.565, 11.398], [0.735, 9.336, 5.311], [3.022, 8.356, 9.776], [5.698, 5.405, 11.778], [9.304, 1.963, 7.516], [7.392, 1.697, 11.284], [8.743, 6.346, 7.702], [9.842, 10.011, 7.623], [8.827, 4.262, 15.961], [4.4, 3.028, 5.364], [7.076, 0.12, 11.655], [3.531, 5.275, 6.758], [5.15, 3.605, 9.944], [3.914, 3.565, 12.377], [7.236, 1.981, 5.612], [2.794, 10.474, 6.276], [9.833, 9.723, 6.023], [7.792, 6.409, 5.174], [10.388, 2.121, 10.93], [8.891, 2.276, 11.601], [3.943, 6.858, 6.384], [9.941, 0.928, 9.905], [7.516, 4.09, 8.796], [0.25, 6.584, 12.288], [2.828, 7.73, 5.571], [3.059, 2.506, 7.399], [2.815, 0.906, 7.629], [4.556, 10.043, 12.013], [2.063, 9.395, 16.337], [2.326, 0.206, 19.862], [5.82, 2.764, 20.216], [5.69, 5.493, 19.781], [0.516, 5.596, 23.396], [0.353, 2.351, 17.878], [7.835, 6.065, 16.444], [0.573, 1.351, 19.708], [2.267, 8.26, 22.291], [7.515, 5.597, 23.396], [0.596, 7.903, 17.993], [1.06, 1.646, 11.908], [7.517, 6.849, 21.812], [5.846, 8.077, 20.045], [9.265, 8.26, 22.294], [7.608, 7.654, 17.857], [7.514, 4.125, 22.008], [5.762, 3.009, 22.298], [0.515, 9.375, 22.008], [9.264, 4.449, 23.823], [7.517, 0.344, 23.402], [7.513, 1.598, 21.82], [5.637, 0.298, 19.836], [0.516, 0.343, 23.402], [5.77, 9.697, 23.824], [2.265, 4.446, 23.826], [4.011, 6.657, 19.733], [2.654, 5.411, 19.246], [7.518, 9.378, 22.005], [4.131, 7.791, 18.015], [7.418, 6.76, 19.695], [3.975, 0.006, 17.928], [5.76, 1.641, 23.775], [3.648, 7.978, 14.795], [2.264, 6.889, 23.764], [2.23, 9.251, 18.397], [5.765, 6.892, 23.766], [4.014, 5.596, 23.394], [9.319, 3.604, 18.151], [4.012, 4.123, 22.006], [9.263, 9.695, 23.826], [9.267, 1.639, 23.775], [4.752, 6.998, 16.079], [7.479, 10.25, 18.237], [5.929, 3.934, 18.477], [2.263, 1.636, 23.777], [9.306, 9.236, 18.216], [5.763, 4.451, 23.82], [3.939, 1.526, 19.637], [5.858, 5.304, 16.968], [2.417, 2.399, 15.963], [2.263, 3.006, 22.301], [0.515, 6.848, 21.811], [4.016, 6.849, 21.811], [2.268, 9.694, 23.821], [9.333, 2.849, 20.075], [9.268, 6.89, 23.768], [4.2, 2.982, 18.185], [2.38, 7.986, 20.112], [0.515, 1.596, 21.819], [0.208, 4.987, 18.097], [5.648, 9.068, 16.274], [9.263, 3.008, 22.3], [5.681, 9.367, 18.298], [4.012, 1.597, 21.819], [5.768, 8.26, 22.292], [9.175, 7.792, 20.037], [4.018, 0.344, 23.402], [4.02, 9.376, 22.008], [9.274, 0.22, 19.858], [7.47, 1.231, 19.707], [0.515, 4.123, 22.009], [9.276, 7.009, 15.429], [3.848, 10.091, 15.441], [2.657, 0.664, 13.958], [2.23, 3.014, 13.783], [2.453, 10.368, 12.026], [3.082, 5.818, 16.277], [7.994, 5.165, 18.558], [9.288, 9.691, 16.239], [10.263, 2.476, 14.624], [6.596, 6.849, 15.099], [2.229, 4.032, 17.402], [8.05, 8.65, 14.42], [1.362, 7.179, 15.348], [9.598, 4.452, 13.143], [0.595, 0.786, 15.909], [7.435, 2.567, 18.122], [2.206, 2.687, 20.146], [1.462, 8.714, 12.911], [0.543, 10.39, 18.206], [0.684, 6.462, 19.581]]}, "structure_after_r2SCAN": {"cell_angstrom": [10.5, 10.5, 29.0], "elements": "O O O Si O Si O Si O O O Si Si O Si O Si O O Si O O O Si Si O O O Si Si O Si O Si O Si O Si O Si O O Si O Si O O O O Si O O O O O O O O O O Si O Si O Si O O O O O Si O O O O O Hf O Hf Hf Hf Hf O O O O Hf O O Hf O O Hf O O Hf O O Hf O O O Hf O O O O Hf O Hf Hf O O O Hf O Hf O Hf O Hf O O Hf O O O O O O O O O O Hf Hf O Hf O Hf O O Hf O O Y O La Y O O O O O Y La La O La O O O O Y", "tags": "00010110010111000001011011011100011010101001101101001010110000110101000111112111221121212222221222112111212122122211121211122221211211212212211211111111111111111111", "positions_angstrom": [[5.747, 2.725, 7.517], [1.735, 3.892, 5.549], [0.318, 4.396, 7.695], [6.331, 3.015, 8.967], [6.294, 5.914, 7.377], [5.292, 3.885, 11.496], [0.895, 4.714, 14.61], [0.259, 4.372, 6.068], [9.318, 0.576, 5.287], [8.197, 6.372, 12.157], [5.131, 6.697, 5.282], [0.224, 8.288, 11.88], [0.341, 4.878, 9.25], [0.471, 3.442, 10.048], [8.843, 1.992, 5.947], [10.344, 5.91, 5.664], [7.461, 5.685, 8.479], [9.013, 8.357, 5.927], [1.593, 8.544, 7.651], [5.877, 9.481, 11.308], [6.5, 4.325, 5.326], [5.602, 9.143, 9.727], [9.369, 8.94, 12.341], [5.953, 2.95, 5.928], [1.575, 7.838, 9.164], [6.394, 8.059, 11.912], [3.918, 0.04, 8.514], [9.622, 5.456, 10.198], [9.588, 5.652, 11.838], [4.267, 8.956, 8.848], [9.634, 3.344, 5.457], [9.035, 6.769, 6.129], [1.346, 0.962, 8.319], [10.047, 3.875, 14.318], [6.381, 2.752, 12.002], [6.416, 5.857, 5.748], [0.552, 8.505, 10.238], [2.049, 9.017, 6.168], [6.983, 1.721, 9.666], [10.226, 0.905, 8.35], [7.053, 6.556, 9.773], [4.352, 7.884, 7.62], [3.193, 3.701, 6.277], [1.379, 6.203, 9.164], [6.814, 6.581, 11.375], [0.735, 9.336, 5.311], [3.033, 8.373, 9.769], [5.811, 5.404, 11.77], [9.304, 1.963, 7.516], [7.358, 1.68, 11.261], [8.743, 6.346, 7.702], [9.842, 10.011, 7.623], [8.963, 4.06, 15.546], [4.4, 3.028, 5.364], [7.011, 0.122, 11.649], [3.531, 5.275, 6.758], [5.176, 3.664, 9.872], [3.895, 3.701, 12.153], [7.236, 1.981, 5.612], [2.794, 10.474, 6.276], [9.833, 9.723, 6.023], [7.792, 6.409, 5.174], [10.345, 2.151, 10.906], [8.852, 2.217, 11.592], [3.943, 6.858, 6.384], [9.918, 0.938, 9.889], [7.516, 4.09, 8.796], [0.308, 6.659, 12.187], [2.828, 7.73, 5.571], [3.059, 2.506, 7.399], [2.815, 0.906, 7.629], [4.548, 9.884, 12.091], [2.468, 9.204, 15.802], [2.62, 0.031, 19.391], [6.174, 2.554, 19.711], [5.983, 5.312, 19.243], [0.848, 5.434, 22.855], [0.572, 2.138, 17.39], [7.966, 5.857, 15.968], [0.89, 1.165, 19.192], [2.599, 8.098, 21.75], [7.847, 5.435, 22.855], [0.954, 7.698, 17.43], [1.101, 1.69, 11.759], [7.849, 6.687, 21.271], [6.128, 7.911, 19.524], [9.597, 8.098, 21.753], [7.658, 7.483, 17.328], [7.846, 3.963, 21.467], [6.094, 2.847, 21.757], [0.847, 9.213, 21.467], [9.596, 4.287, 23.282], [7.849, 0.182, 22.861], [7.845, 1.436, 21.279], [6.033, 0.077, 19.292], [0.848, 0.181, 22.861], [6.102, 9.535, 23.282], [2.597, 4.285, 23.285], [4.348, 6.521, 19.207], [2.973, 5.264, 18.838], [7.85, 9.216, 21.464], [4.5, 7.549, 17.397], [7.678, 6.589, 19.166], [4.303, -0.226, 17.559], [6.092, 1.479, 23.234], [3.808, 7.496, 14.251], [2.596, 6.727, 23.223], [2.6, 9.109, 17.855], [6.097, 6.73, 23.225], [4.346, 5.434, 22.853], [9.585, 3.424, 17.64], [4.344, 3.961, 21.465], [9.595, 9.533, 23.285], [9.599, 1.477, 23.234], [4.824, 6.516, 15.604], [7.862, 10.068, 17.692], [6.234, 3.697, 17.987], [2.595, 1.475, 23.236], [9.677, 9.068, 17.762], [6.095, 4.289, 23.279], [4.303, 1.24, 19.124], [6.039, 4.942, 16.415], [2.62, 2.242, 15.69], [2.595, 2.844, 21.76], [0.847, 6.686, 21.27], [4.348, 6.687, 21.27], [2.6, 9.532, 23.28], [9.608, 2.662, 19.568], [9.6, 6.728, 23.227], [4.546, 2.704, 17.719], [2.729, 7.847, 19.562], [0.847, 1.434, 21.278], [0.493, 4.784, 17.691], [5.974, 9.162, 15.594], [9.595, 2.846, 21.759], [6.058, 9.185, 17.656], [4.344, 1.435, 21.278], [6.1, 8.098, 21.751], [9.483, 7.608, 19.436], [4.35, 0.182, 22.86], [4.352, 9.214, 21.467], [9.619, 0.009, 19.374], [7.817, 1.04, 19.185], [0.847, 3.961, 21.468], [9.405, 6.823, 15.048], [4.13, 9.61, 14.461], [2.755, 0.632, 13.596], [2.417, 3.047, 13.662], [2.425, 10.448, 11.67], [3.23, 5.383, 15.858], [8.24, 4.998, 18.031], [9.67, 9.447, 15.784], [10.426, 2.33, 14.239], [6.707, 6.647, 14.675], [2.503, 3.685, 17.261], [8.079, 8.617, 14.243], [1.415, 6.99, 15.046], [9.635, 4.364, 12.786], [0.937, 0.556, 15.378], [7.742, 2.359, 17.602], [2.502, 2.538, 19.534], [1.478, 8.855, 12.721], [0.891, 10.192, 17.698], [1.012, 6.312, 19.069]]}, "run_times": ["melt and quench of 2 cells with the learned potential PET-MAD, 64 runs (164 atoms): 2,555 to 6,030 s each on 4 vCPUs (AMD EPYC, Intel Xeon).", "r²SCAN relaxation, 128 runs (164 atoms): 91 to 1,056 s each on 16 vCPUs (AMD EPYC, Intel Xeon).", "HSE06 single point, 4 runs (164 atoms): 394 to 1,043 s each on 16 vCPUs (AMD EPYC, Intel Xeon)."]}